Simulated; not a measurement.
{"formula": "HfNb3Mn4", "space_group": "P4/mmm", "property": "optical response and colour of a metal", "method": {"name": "r²SCAN", "program": "dft", "known_error": "In our tests on 21 metals, its reflectance near 633 nm missed the measured one by 4 percentage points in the median, but by 19 to 28 in copper, TiN and AuAl₂, and in an earlier test by 38 in VN."}, "notes": ["The spectrum is that of independent particles, without local fields or spin–orbit coupling. The free electrons' damping isn't calculated, but taken as 0.1 eV. The transitions between bands are smeared by 0.1 eV, and their lifetimes, which would smooth peaks and dips, are left out.", "A reflectance is a flat surface's at normal incidence, and the colour is that of its mirror reflection in daylight. They and ε are means over polarisations. The film is free-standing and has that mean ε, and the sunlight is AM1.5G. The sphere is far smaller than the wavelength, and a value for a range is a mean over photon energy.", "The lowest plasmon is taken as the first energy at which ε₁ rises through zero with an ε₂ under 2, or under 5 if that zero is sharp. The strongest peak of energy loss can lie far higher. Over 8 eV ε₁ often grazes zero, so the plasmon can be many eV wide, and another zero could have counted. Its energy hasn't been tested against measurement."], "structure": {"cell": {"a": 4.34, "c": 6.148}, "sites": [["Hf", "1a", 0, 0, 0], ["Nb", "1b", 0, 0, 0.5], ["Nb", "1c", 0.5, 0.5, 0], ["Nb", "1d", 0.5, 0.5, 0.5], ["Mn", "4i", 0, 0.5, 0.2557]], "relaxed_in": "r²SCAN", "starting_structure": "a calculated one from the Alexandria database"}, "values": {"unscreened_plasma_energy_of_free_electrons_eV": 5.2, "polarisation_of_plasmon_and_onset": "none, as they are those of the mean ε", "lowest_plasmon_eV": 11.45, "interband_onset_eV": null, "reflectance_percent": {"450 nm": 63, "550 nm": 62, "633 nm": 60, "650 nm": 60}, "permittivity_at_633_nm": {"ε1": 18, "ε2": 39}, "interband_ε2": {"0.5 eV": 10, "0.75 eV": 12, "1 eV": 14, "1.25 eV": 18, "1.5 eV": 29, "2 eV": 38, "3 eV": 28, "5 eV": 14}, "colour_CIELAB": {"L*": 83, "a*": -1, "b*": -1, "C*": 2}, "sunlight_absorbed_by_an_opaque_piece_percent": 41, "daylight_through_a_10_nm_film_percent": 9, "width_of_hyperbolic_range_eV": 0.0, "absorption_of_a_small_sphere_in_water_um2_per_um3": {"400 to 700 nm": 7.0, "700 to 1350 nm": 2.9}, "mean_interband_ε2_from_800_to_2500_nm": 16}, "ground_state": {"method": "r²SCAN", "program": "dft", "energy_above_hull_meV_per_atom": 107, "magnetic_order": "none"}, "notes_on_the_results": {"notes": ["The mean ε₁ first rises through zero at 0.86 eV, but with an ε₂ of 17 that is too damped to count as a plasmon. The lowest zero that is sharp, or has little loss, is the plasmon at 11.45 eV.", "Up to 8 eV, the mean ε₂ of the transitions between bands has a local peak of 41 at 2.3 eV. It is already over 1 at 0.3 eV, the lowest energy that is looked at, so no onset is given. A clear window, in which it stays under 1 just above the plasmon, is looked for only where the plasmon lies under 5 eV.", "Between 0.5 and 5 eV, a small sphere of it in water absorbs with its most prominent peak at 0.85 eV, where its cross-section for each volume is 5.1 μm² per μm³ and ε is −1.1 + 17i for the polarisation that absorbs most. By 5 eV that cross-section has risen further, to 36. The sphere's plasmon needs ε₁ near −3.5 and a small ε₂.", "From 2.52 eV to 2.58 eV, ε₁ is negative for one polarisation and positive for another. But to count as hyperbolic it has to be larger in size than ε₂ in both, and no such range is 0.05 eV wide. Within that stretch it comes nearest at 2.55 eV, where ε is −0.84 + 38i across c and 1.0 + 38i along c."]}, "run_times": {"this_property": ["r²SCAN single point with independent-particle optics (8 atoms, 490 k-points, 245-point k-mesh for the optics, 140 bands, k·p interpolation between the k-points): 95 s on 4 vCPUs (AMD EPYC)."]}}